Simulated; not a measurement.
{"property": "formation energy and charge levels of a defect in a 2D semiconductor or insulator", "host": "monolayer GeS (puckered)", "formula": "GeS", "defect": "a vacancy on a site of S beside a vacancy on a site of S across the layer", "symbol": "v_S–v_S(across)", "series": ["Atoms on a site of S, beside a vacancy on a site of S across the layer, in monolayer GeS, with what is put in changing", "Monolayers with a vacancy on the site of an anion beside a vacancy on the site of an anion across the layer, with the host changing"], "method": "Plane-wave PAW DFT in our DFT code, on a free-standing monolayer that repeats only in its plane, with no symmetry and no vibrations. r²SCAN+rVV10 made 95 rough relaxations in a cell of 48 sites at one k-point, from different sites, remade bonds, random moves and net spins, and from the lowest neutral shapes among 120 relaxations in the learned potential PET-MAD and in another. r²SCAN+rVV10 relaxed the lowest few at each charge in the main cell of 100 sites at Γ, and HSE06, which has no dispersion here, relaxed the lowest few of those, and each charge's shape at the next. r²SCAN+rVV10 also tried HSE06's lowest. rev-vdW-DF2 relaxed only r²SCAN+rVV10's lowest, or failing that HSE06's. Each of these three functionals has its own lattice, which is held. Forces were brought under 0.025 eV/Å. The charges from −2 to +2 were tried. The screened hybrid is a single point on HSE06's structure. It is r²SCAN with a share of exact exchange that follows the sheet's calculated screening, from 12% at short range to 100% at long range. Spin–orbit coupling is only in the values that name it, which are single points with any moment along the normal. Each listed charge's lowest state in the main cell was tested by our DFT code's search for lower electronic states. A charged cell is corrected to a lone defect by our own form of the dielectric-slab correction (after Komsa and others, Phys. Rev. X 4, 031044), with r²SCAN+rVV10's static polarisabilities and the far atoms' potentials.", "lab_check_and_known_error": "This kind missed its lab check for levels, sites and ionisation energies, and passed it for the type of doping. The levels were measured by tunnelling in Mo and W dichalcogenides on substrates, while these sheets are free, and are themselves uncertain by 0.1 to 0.35 eV. With spin–orbit shifts added, HSE06's one-electron levels missed 21 measured depths by 0.30 eV on average (14% of the gap, against a mark of 10%), mostly by being shallower, and ordered 87% of clearly different pairs rightly. Its charge transition levels missed 12 by 0.29 eV (15%), the screened hybrid's by 0.27 (14%), and both ordered only 55% rightly. HSE06 had the measured type of doping in 24 of 26 cases, and the site, shape or spin in 10 of 14, some of them measured on thicker crystals, and two hosts' ionisation energies missed by 3% on average. Before doubtful measurements were set aside those were 25 of 29, 10 of 15 and, for three hosts, 6%. No formation energy was checked against a measurement. In r²SCAN+rVV10, and mostly in Mo and W dichalcogenides, a cell about twice as large moved formation energies and levels by 0.02 eV on average (under 1% of the mean energy or gap), though a shallow carrier's can move by 0.2. In that functional VASP repeated 49 formation energies to 0.02 eV on average (0.7% of their mean size), and 99 levels to under 0.01 eV (0.3% of the gap). In 59 cases from across this kind, a search with three times the starts found an HSE06 state that was over 0.1 eV lower (4% of a typical gap) at 10 of 195 charges, by up to 0.85 eV, though at none in a Mo or W dichalcogenide.", "definitions": "A defect counts as named while its guests stay near their sites and no other atom leaves its own by most of a bond. Other defects of the same atoms, such as swaps, weren't searched in full. Charge transition levels are thermodynamic, between the lowest shapes and spins found at each charge, and include the weakly screened energy of charging a sheet in vacuum. Of the band gaps, only the screened hybrid's and G₀W₀'s have that energy too, so a level just beyond another method's edge (a negative depth) can be inside a free sheet's gap. The screened hybrid's depths can be a few tenths of an eV too large, as its gap is mostly wider than G₀W₀'s and lacks spin–orbit coupling. A substrate or a dielectric would narrow the gap, and make donors and acceptors shallower. A carrier spreads over the cell if its mean weight on the outer half of the atoms is over 60% of that on all. A charge that is only such a carrier isn't counted, and a method that doesn't hold a charge has no value for its levels. A defect that is positive at mid-gap acts as a donor, and one that is negative as an acceptor, while a neutral one may still be a deep trap. There two charges are given where a level lies within 0.1 eV, and a neutral defect's spread carrier counts as given up. The screening length is 2π times the in-plane polarisability. One-electron levels are Kohn–Sham eigenvalues above that method's valence band, aligned by the far atoms with no charge correction. They're among the ten bands on either side of the last filled one, less those that spread over the cell. Without spin or spin–orbit coupling each holds two electrons. HSE06's solid reservoirs have r²SCAN+rVV10's cells, which are scaled to its own minimum unless they hold layers, chains or molecules. In a limit that is rich in one of the host's elements, the monolayer sets the other's, and no further compound is considered. A method in which the monolayer is unstable against its elements has no such limits. Heights count from the bent sheet, and nearest atoms are in Å from the defect's middle, with z along the normal. Moments are Hirshfeld's. A small v is a vacancy.", "notes": ["v_S–v_S(across)(+2) fits the model of its charge poorly, so its correction is less sure.", "v_S–v_S(across)(+2) ended with another shape in rev-vdW-DF2 than it started with.", "v_S–v_S(across)(+1) ended with another shape in rev-vdW-DF2 than it started with.", "v_S–v_S(across)(-2) fits the model of its charge poorly, so its correction is less sure.", "In HSE06 the charge -2 is stable over less than 0.15 eV, which is within the method's error."], "host_values": {"lattice_constants_Å": {"HSE06": [3.543, 4.653], "r²SCAN+rVV10": [3.533, 4.606], "rev-vdW-DF2": [3.67, 4.376]}, "bonds_in_HSE06_Å": {"Ge–S": [2.4, 2.41]}, "band_gap_eV": {"HSE06": 2.46, "screened hybrid": 3.46, "r²SCAN+rVV10": 1.98, "rev-vdW-DF2": 1.65, "r²SCAN+rVV10 with spin–orbit coupling": 1.96, "G₀W₀ from r²SCAN, on HSE06's structure": 3.44}, "valence_band_from_the_vacuum_eV": {"HSE06": -5.59, "screened hybrid": -6.14, "r²SCAN+rVV10": -5.34, "rev-vdW-DF2": -5.16, "r²SCAN+rVV10 with spin–orbit coupling": -5.34}, "static_screening_length_in_r²SCAN+rVV10_Å": 34.8, "carriers_trapped_by_the_perfect_sheet": {"about": "In the same cells and methods, the sheet with no defect was searched for a pair of holes or of electrons that traps itself, from joined atoms and broken bonds, and in HSE06 for a single carrier, from a few distortions. A positive depth means that they are lower trapped than in the band, and a negative one that the state is metastable. No barrier to trapping was calculated, and none of this was checked against a measurement.", "states": [{"carriers": "an electron", "structure_in_HSE06": "No bond is made or broken. The sheet bends by 0.1 Å across the cell. The largest moment is 0.28 μB, on Ge.", "transition": "(0/-1)", "below_the_conduction_band_eV": {"HSE06": -0.33, "screened hybrid": 0.19}}, {"carriers": "two electrons", "structure_in_HSE06": "One S lies 0.87 Å outwards and 0.64 Å sideways from a site of S, with 2 Ge at 2.31 Å. From it, that site's other neighbours are 1 Ge at 3.06 Å. Of the host's atoms, these have drawn apart: Ge–S from 2.41 to 3.12 Å and Ge–S from 2.41 to 3.13 Å. The sheet bends by 0.4 Å across the cell.", "transition": "(0/-2)", "below_the_conduction_band_eV": {"HSE06": -0.29, "screened hybrid": 0.2, "r²SCAN+rVV10": -0.5}}, {"carriers": "a hole", "structure_in_HSE06": "No bond is made or broken. The sheet bends by 0.2 Å across the cell. The largest moment is 0.40 μB, on Ge.", "transition": "(+1/0)", "above_the_valence_band_eV": {"HSE06": -0.45, "screened hybrid": 0.01}}, {"carriers": "two holes", "structure_in_HSE06": "One S lies 0.40 Å outwards and 1.13 Å sideways from a site of S, with 3 Ge at 2.27, 2.50 and 2.58 Å. From it, that site's other neighbours are 1 Ge at 4.03 Å. The sheet bends by 0.5 Å across the cell.", "transition": "(+2/0)", "above_the_valence_band_eV": {"HSE06": -0.61, "screened hybrid": -0.24, "r²SCAN+rVV10": -0.97}}]}, "formation_energy_eV_per_formula_unit": {"HSE06": -0.44, "r²SCAN+rVV10": -0.32, "rev-vdW-DF2": -0.46}}, "formation_energy_when_neutral_eV": {"caution": "Some of these results are doubtful; see the notes after them.", "from α-S": {"HSE06": 3.57, "r²SCAN+rVV10": 3.64, "rev-vdW-DF2": 3.58}, "Ge-rich": {"HSE06": 2.69, "r²SCAN+rVV10": 3.0, "rev-vdW-DF2": 2.65}, "S-rich": {"HSE06": 3.57, "r²SCAN+rVV10": 3.64, "rev-vdW-DF2": 3.58}, "notes_on_the_results": {"caution": ["The defect bends or strains the whole cell, so its energies depend on the cell's size, and a substrate would change them."]}}, "energy_to_part_it_into_its_two_neutral_defects_eV": {"HSE06": 0.38, "r²SCAN+rVV10": 0.44, "rev-vdW-DF2": 0.47}, "charge_with_the_Fermi_level_at_mid_gap": {"HSE06": "0", "screened hybrid": "0", "r²SCAN+rVV10": "0", "rev-vdW-DF2": "0"}, "charges_stable_within_the_gap": {"HSE06": [1, 0, -1, -2], "screened hybrid": [1, 0, -1, -2]}, "charge_transition_levels": [{"transition": "(+2/+1)", "from_the_vacuum_eV": {"HSE06": -5.99, "screened hybrid": -6.15, "r²SCAN+rVV10": -6.07, "rev-vdW-DF2": -5.67, "r²SCAN+rVV10 with spin–orbit coupling": -6.07}, "above_the_valence_band_eV": {"HSE06": -0.39, "screened hybrid": -0.01, "r²SCAN+rVV10": -0.74, "rev-vdW-DF2": -0.51, "r²SCAN+rVV10 with spin–orbit coupling": -0.74}, "below_the_conduction_band_eV": {"HSE06": 2.85, "screened hybrid": 3.47, "r²SCAN+rVV10": 2.72, "rev-vdW-DF2": 2.17, "r²SCAN+rVV10 with spin–orbit coupling": 2.69}, "notes_on_the_results": {"caution": ["In HSE06 and the screened hybrid the perfect sheet's own level for trapped holes is deeper than this one or within 0.2 eV of it, so in this step the defect holds them little better, if at all."]}}, {"transition": "(+1/0)", "from_the_vacuum_eV": {"HSE06": -5.14, "screened hybrid": -5.16, "r²SCAN+rVV10": -5.17, "rev-vdW-DF2": -5.0, "r²SCAN+rVV10 with spin–orbit coupling": -5.17}, "above_the_valence_band_eV": {"HSE06": 0.45, "screened hybrid": 0.98, "r²SCAN+rVV10": 0.17, "rev-vdW-DF2": 0.15, "r²SCAN+rVV10 with spin–orbit coupling": 0.17}, "below_the_conduction_band_eV": {"HSE06": 2.01, "screened hybrid": 2.48, "r²SCAN+rVV10": 1.81, "rev-vdW-DF2": 1.5, "r²SCAN+rVV10 with spin–orbit coupling": 1.79}}, {"transition": "(0/-1)", "from_the_vacuum_eV": {"HSE06": -3.73, "screened hybrid": -3.98, "r²SCAN+rVV10": -3.79, "rev-vdW-DF2": -3.77, "r²SCAN+rVV10 with spin–orbit coupling": -3.8}, "above_the_valence_band_eV": {"HSE06": 1.86, "screened hybrid": 2.17, "r²SCAN+rVV10": 1.54, "rev-vdW-DF2": 1.39, "r²SCAN+rVV10 with spin–orbit coupling": 1.54}, "below_the_conduction_band_eV": {"HSE06": 0.59, "screened hybrid": 1.29, "r²SCAN+rVV10": 0.44, "rev-vdW-DF2": 0.27, "r²SCAN+rVV10 with spin–orbit coupling": 0.42}}, {"transition": "(-1/-2)", "from_the_vacuum_eV": {"HSE06": -3.25, "screened hybrid": -3.33, "r²SCAN+rVV10": -3.29, "rev-vdW-DF2": -3.47, "r²SCAN+rVV10 with spin–orbit coupling": -3.29}, "above_the_valence_band_eV": {"HSE06": 2.34, "screened hybrid": 2.81, "r²SCAN+rVV10": 2.05, "rev-vdW-DF2": 1.69, "r²SCAN+rVV10 with spin–orbit coupling": 2.05}, "below_the_conduction_band_eV": {"HSE06": 0.12, "screened hybrid": 0.65, "r²SCAN+rVV10": -0.07, "rev-vdW-DF2": -0.03, "r²SCAN+rVV10 with spin–orbit coupling": -0.09}}], "agreement_of_the_methods": "HSE06, r²SCAN+rVV10 and rev-vdW-DF2 agree on the sign of the formation energy from the elements, and span 0.07 eV, or 2% of the largest. HSE06, screened hybrid, r²SCAN+rVV10 and rev-vdW-DF2 agree on its charge at mid-gap. From the vacuum, the 4 functionals' (+2/+1) levels span 0.48 eV, or 20% of HSE06's gap. From the vacuum, the 4 functionals' (+1/0) levels span 0.17 eV, or 7% of HSE06's gap. From the vacuum, the 4 functionals' (0/-1) levels span 0.25 eV, or 10% of HSE06's gap. From the vacuum, the 4 functionals' (-1/-2) levels span 0.22 eV, or 9% of HSE06's gap.", "states": [{"charge": 2, "method": "HSE06", "net_spin_μB": 0, "structure": "One Ge lies 0.60 Å inwards and 1.07 Å sideways from a site of Ge, with 1 S at 2.31 Å and 2 Ge at 2.49 and 2.58 Å. One Ge lies 0.88 Å inwards and 1.09 Å sideways from a site of Ge, with 2 S at 2.33 and 2.40 Å and 2 Ge at 2.58 and 2.88 Å. A site of S is empty, and around it Ge–Ge is 4.24 Å, against 3.91 Å in the perfect sheet. A site of S is empty. The sheet bends by 0.3 Å across the cell.", "Bader_charges_e": ["Ge +0.39", "Ge +0.62"], "one_electron_levels_in_the_gap_eV": {"HSE06": ["1.15: empty, 78% on Ge, 22% on S", "1.95: empty, 70% on Ge, 30% on S", "2.12: empty, 68% on Ge, 32% on S", "2.30: empty, 67% on Ge, 33% on S"], "r²SCAN+rVV10 with spin–orbit coupling": ["0.59 (×2): empty", "1.42 (×2): empty", "1.59 (×2): empty", "1.81 (×2): empty"]}, "charge_correction_eV": 2.55, "nearest_atoms": ["Ge 0.12 -1.13 0.71", "Ge -0.08 1.22 -0.32", "S -2.26 0.44 -0.94", "S 2.31 -1.82 0.77", "Ge -0.66 -2.70 -1.06", "S -0.72 2.61 1.44", "Ge 2.38 2.36 -1.26", "Ge -2.80 0.08 1.33", "S -2.57 -3.90 -0.93", "S 4.12 0.61 -1.14", "Ge 4.16 -0.15 1.12", "S 2.59 2.75 1.06", "S -2.62 4.82 -0.79", "Ge -4.32 2.08 -1.21", "Ge -2.60 -4.98 1.35", "S 0.84 5.00 -0.77", "Ge 2.59 -2.74 -1.50", "Ge 0.90 -5.07 1.25", "S -4.45 -1.59 1.07", "S 0.87 -4.40 -1.13"]}, {"charge": 1, "method": "HSE06", "net_spin_μB": 1, "structure": "One Ge lies 0.53 Å inwards and 1.14 Å sideways from a site of S, with 1 S at 2.36 Å and 3 Ge at 2.52, 2.62 and 2.76 Å. One Ge lies 0.57 Å inwards and 1.24 Å sideways from a site of S, with 2 S at 2.35 and 2.39 Å and 2 Ge at 2.52 and 2.83 Å. A site of Ge is empty. A site of Ge is empty, and around it S–S is 3.51 Å, against 3.54 Å in the perfect sheet. The sheet bends by 0.2 Å across the cell.", "largest_moments_μB": ["Ge 0.24", "Ge 0.22", "Ge 0.21"], "Bader_charges_e": ["Ge +0.24", "Ge +0.57"], "one_electron_levels_in_the_gap_eV": {"HSE06": ["0.25: up, filled, 71% on Ge, 29% on S", "2.10: up, empty, 69% on Ge, 31% on S", "2.23: up, empty, 69% on Ge, 31% on S", "2.38: up, empty, 67% on Ge, 33% on S", "1.13: down, empty, 78% on Ge, 22% on S", "2.18: down, empty, 67% on Ge, 33% on S", "2.33: down, empty, 68% on Ge, 32% on S"], "r²SCAN+rVV10 with spin–orbit coupling": ["0.14: filled", "0.68: empty", "1.58: empty", "1.66: empty", "1.71: empty", "1.82: empty", "1.90: empty"]}, "charge_correction_eV": 0.64, "nearest_atoms": ["Ge 0.00 -1.22 0.40", "Ge -0.04 1.18 -0.37", "S 2.22 -1.88 0.84", "S -2.25 0.44 -0.94", "Ge -2.45 -0.34 1.30", "S -0.73 2.59 1.38", "Ge 2.38 2.32 -1.28", "Ge -0.72 -2.74 -1.61", "Ge 4.11 -0.21 1.16", "S 4.13 0.54 -1.10", "Ge -4.24 2.06 -1.20", "S 2.61 2.74 1.04", "S -2.56 -4.08 -1.03", "S -2.59 4.90 -0.86", "S -4.30 -1.81 1.00", "Ge -2.57 -4.95 1.25", "Ge 0.86 -4.98 1.08", "Ge 2.59 -2.69 -1.44", "S 0.87 4.99 -0.79", "S 0.90 -4.40 -1.27"], "next_states_found": [{"higher_by_eV": {"HSE06": 0.15}, "net_spin_μB": 1, "structure": "One Ge lies 0.95 Å inwards and 1.26 Å sideways from a site of S, with 2 S at 2.32 and 2.35 Å and 2 Ge at 2.53 and 2.71 Å. One Ge lies 0.82 Å inwards and 0.96 Å sideways from a site of S, with 2 S at 2.32 and 2.34 Å and 2 Ge at 2.60 and 2.62 Å. A site of Ge is empty, and around it S–S is 3.59 Å, against 3.54 Å in the perfect sheet. A site of Ge is empty, and around it S–S is 3.66 Å, against 3.54 Å in the perfect sheet. The sheet bends by 0.7 Å across the cell."}]}, {"charge": 0, "method": "HSE06", "net_spin_μB": 0, "structure": "One Ge lies 0.58 Å outwards and 0.92 Å sideways from a site of Ge, with 1 S at 2.50 Å and 2 Ge at 2.55 and 2.62 Å. One Ge lies 0.99 Å inwards and 1.08 Å sideways from a site of S, with 2 S at 2.36 and 2.38 Å and 2 Ge at 2.55 and 2.70 Å. One Ge lies 0.76 Å inwards and 0.89 Å sideways from a site of S, with 2 S at 2.35 and 2.41 Å and 2 Ge at 2.59 and 2.62 Å. A site of Ge is empty, and around it S–S is 3.63 Å, against 3.54 Å in the perfect sheet. A site of Ge is empty, and around it S–S is 3.70 Å, against 3.54 Å in the perfect sheet. The sheet bends by 0.6 Å across the cell.", "Bader_charges_e": ["Ge +0.38", "Ge +0.49", "Ge +0.47"], "one_electron_levels_in_the_gap_eV": {"HSE06": ["0.26: filled, 75% on Ge, 25% on S", "0.34: filled, 73% on Ge, 27% on S", "2.27: empty, 68% on Ge, 32% on S"], "r²SCAN+rVV10 with spin–orbit coupling": ["0.41 (×2): filled", "1.83 (×2): empty", "1.92 (×2): empty"]}, "nearest_atoms": ["Ge 0.62 -0.64 1.81", "Ge 0.63 1.32 0.18", "Ge -1.15 -1.34 0.00", "S -1.39 0.79 -0.97", "S 2.72 -1.71 0.98", "S -3.42 -1.87 0.60", "Ge 2.80 2.46 -0.97", "S -0.18 2.99 1.64", "Ge -0.60 -2.80 -2.07", "Ge -3.52 2.23 -1.14", "Ge -5.31 -0.24 1.13", "Ge 4.60 -0.16 1.40", "S 4.62 0.69 -0.82", "Ge 2.87 -2.30 -1.33", "S 3.18 3.01 1.33", "S -3.73 2.74 1.18", "Ge -3.89 -2.60 -1.65", "Ge 1.21 -4.82 1.08", "S -2.04 5.13 -0.73", "Ge -2.14 -4.83 0.76", "S 1.23 -4.07 -1.19", "S 1.43 5.21 -0.60", "S -2.27 -4.41 -1.60"], "next_states_found": [{"higher_by_eV": {"HSE06": 0.01}, "net_spin_μB": 0, "structure": "One Ge lies 0.60 Å inwards and 0.93 Å sideways from a site of S, with 1 S at 2.48 Å and 3 Ge at 2.48, 2.64 and 2.67 Å. One Ge lies 0.57 Å inwards and 1.11 Å sideways from a site of S, with 2 S at 2.40 Å and 2 Ge at 2.48 and 2.78 Å. A site of Ge is empty. A site of Ge is empty, and around it S–S is 3.46 Å, against 3.54 Å in the perfect sheet. The sheet bends by 0.3 Å across the cell."}, {"higher_by_eV": {"HSE06": 0.16}, "net_spin_μB": 0, "structure": "One Ge lies 0.86 Å inwards and 0.39 Å sideways from a site of Ge, with 2 S at 2.36 and 2.44 Å and 2 Ge at 2.71 Å. One Ge lies 0.31 Å inwards and 0.59 Å sideways from a site of S, with 1 S at 2.40 Å and 3 Ge at 2.57, 2.61 and 2.72 Å. A site of Ge is empty. A site of S is empty. The sheet bends by 0.3 Å across the cell."}]}, {"charge": -1, "method": "HSE06", "net_spin_μB": 1, "structure": "One Ge lies 0.33 Å inwards and 0.58 Å sideways from a site of S, with 1 S at 2.42 Å and 3 Ge at 2.58 (×2) and 2.62 Å. A site of Ge is empty. A site of S is empty, and around it Ge–Ge is 2.70 Å, against 3.91 Å in the perfect sheet. Of the host's atoms, these have drawn together: Ge–Ge from 3.91 to 2.70 Å. Of the host's atoms, these have drawn apart: Ge–S from 2.41 to 3.38 Å. The sheet bends by 0.3 Å across the cell.", "largest_moments_μB": ["Ge 0.37", "Ge 0.23", "Ge 0.12", "Ge 0.06"], "Bader_charges_e": ["Ge +0.03"], "one_electron_levels_in_the_gap_eV": {"HSE06": ["0.08: up, filled, 67% on Ge, 33% on S", "0.14: up, filled, 67% on Ge, 33% on S", "0.78: up, filled, 77% on Ge, 23% on S", "0.17: down, filled, 66% on Ge, 34% on S", "0.46: down, filled, 77% on Ge, 23% on S", "1.71: down, empty, 81% on Ge, 19% on S"], "r²SCAN+rVV10 with spin–orbit coupling": ["0.06: filled", "0.14: filled", "0.17: filled", "0.35: filled", "0.69: filled", "1.27: empty"]}, "charge_correction_eV": 0.66, "nearest_atoms": ["Ge 0.72 0.65 -0.83", "Ge -2.54 -0.22 0.67", "S 2.08 -0.67 0.68", "Ge -1.00 2.61 -1.02", "Ge 2.31 2.45 -1.72", "Ge -1.00 -1.22 -1.30", "Ge 2.29 -1.72 -1.48", "S 2.29 3.31 0.59", "S 0.42 -3.12 -1.08", "Ge 0.47 -4.05 1.16", "Ge -3.01 -4.06 0.76", "S -4.65 -1.38 0.44", "S -1.23 3.48 1.17", "S -2.95 1.29 -1.13", "Ge 4.09 0.61 1.03", "S 4.25 1.16 -1.30"], "next_states_found": [{"higher_by_eV": {"HSE06": 0.2}, "net_spin_μB": 1, "structure": "One Ge lies 0.95 Å inwards and 1.05 Å sideways from a site of S, with 1 S at 2.54 Å and 3 Ge at 2.57, 2.61 and 2.64 Å. One Ge lies 0.19 Å inwards and 0.99 Å sideways from a site of Ge, with 2 S at 2.49 and 2.58 Å and 1 Ge at 2.57 Å. A site of Ge is empty. A site of S is empty. The sheet bends by 0.3 Å across the cell."}]}, {"charge": -2, "method": "HSE06", "net_spin_μB": 0, "structure": "One Ge lies 0.22 Å inwards and 0.40 Å sideways from a site of S, with 3 Ge at 2.43, 2.55 and 2.57 Å. A site of Ge is empty. A site of S is empty, and around it Ge–Ge is 2.70 Å, against 3.91 Å in the perfect sheet. Of the host's atoms, these have drawn together: Ge–Ge from 3.91 to 2.70 Å. Of the host's atoms, these have drawn apart: Ge–S from 2.41 to 3.46 Å. The sheet bends by 0.4 Å across the cell.", "Bader_charges_e": ["Ge -0.18"], "one_electron_levels_in_the_gap_eV": {"HSE06": ["0.22: filled, 71% on Ge, 29% on S", "0.54: filled, 73% on Ge, 27% on S", "0.72: filled, 76% on Ge, 24% on S", "2.34: empty, 77% on Ge, 23% on S"], "r²SCAN+rVV10 with spin–orbit coupling": ["0.18 (×2): filled", "0.47 (×2): filled", "0.66 (×2): filled", "1.86 (×2): empty"]}, "charge_correction_eV": 2.62, "nearest_atoms": ["Ge 0.50 0.77 -0.85", "Ge -2.54 0.07 0.61", "Ge -0.94 -1.16 -1.19", "Ge 2.48 2.29 -1.33", "Ge -1.12 2.60 -1.63", "S 2.56 -1.30 1.41", "Ge 2.36 -1.58 -0.88", "S 0.48 -3.08 -0.80", "S -1.16 3.31 0.73", "S 2.38 3.30 0.86", "Ge 0.53 -4.06 1.36", "S -4.50 -1.40 0.47", "Ge -2.92 -4.18 0.87", "S -3.02 1.17 -1.45", "S 4.31 0.89 -0.78", "Ge 4.31 0.19 1.56"], "next_states_found": [{"higher_by_eV": {"HSE06": 0.11}, "net_spin_μB": 0, "structure": "One Ge lies 0.30 Å inwards and 0.64 Å sideways from a site of S, with 1 S at 2.49 Å and 4 Ge at 2.56, 2.63, 2.67 and 2.76 Å. One Ge lies 0.46 Å inwards and 1.00 Å sideways from a site of Ge, with 2 S at 2.39 and 2.54 Å and 1 Ge at 2.72 Å. A site of Ge is empty. A site of S is empty. Of the host's atoms, these have drawn apart: Ge–S from 2.41 to 3.26 Å. The sheet bends by 0.3 Å across the cell."}]}], "lowest_neutral_shapes_of_the_search": [{"method": "r²SCAN+rVV10, roughly, in the small cell", "above_the_lowest_eV": 0.0, "net_spin_μB": 0, "structure": "One Ge lies 0.60 Å inwards and 0.92 Å sideways from a site of S, with 3 Ge at 2.48, 2.63 and 2.69 Å and 1 S at 2.52 Å. One Ge lies 0.56 Å inwards and 1.15 Å sideways from a site of S, with 2 S at 2.42 Å and 2 Ge at 2.48 and 2.80 Å. A site of Ge is empty. A site of Ge is empty, and around it S–S is 3.49 Å, against 3.53 Å in the perfect sheet. The sheet bends by 0.2 Å across the cell."}, {"method": "r²SCAN+rVV10, roughly, in the small cell", "above_the_lowest_eV": 0.11, "net_spin_μB": 0, "structure": "One Ge lies 0.54 Å outwards and 0.81 Å sideways from a site of Ge, with 1 S at 2.51 Å and 2 Ge at 2.54 and 2.61 Å. One Ge lies 0.94 Å inwards and 1.11 Å sideways from a site of S, with 2 S at 2.36 and 2.38 Å and 2 Ge at 2.54 and 2.70 Å. One Ge lies 0.74 Å inwards and 0.88 Å sideways from a site of S, with 2 S at 2.36 and 2.43 Å and 2 Ge at 2.58 and 2.61 Å. A site of Ge is empty, and around it S–S is 3.61 Å, against 3.53 Å in the perfect sheet. A site of Ge is empty, and around it S–S is 3.69 Å, against 3.53 Å in the perfect sheet. The sheet bends by 0.4 Å across the cell."}, {"method": "r²SCAN+rVV10, roughly, in the small cell", "above_the_lowest_eV": 0.24, "net_spin_μB": 0, "structure": "One Ge lies 0.36 Å inwards and 0.77 Å sideways from a site of S, with 1 S at 2.42 Å and 3 Ge at 2.60 (×2) and 2.65 Å. One S lies 0.82 Å inwards and 1.24 Å sideways from a site of S, with 4 Ge at 2.46, 2.53, 2.56 and 2.61 Å. A site of Ge is empty. A site of S is empty, and around it Ge–Ge is 3.86 Å, against 3.90 Å in the perfect sheet. The sheet bends by 0.3 Å across the cell."}, {"method": "r²SCAN+rVV10, roughly, in the small cell", "above_the_lowest_eV": 0.29, "net_spin_μB": 0, "structure": "One Ge lies 0.19 Å inwards and 0.56 Å sideways from a site of S, with 1 S at 2.42 Å and 3 Ge at 2.56, 2.61 and 2.73 Å. A site of Ge is empty. A site of S is empty, and around it Ge–Ge is 2.70 Å, against 3.90 Å in the perfect sheet. Of the host's atoms, these have drawn together: Ge–Ge from 3.90 to 2.70 Å. The sheet bends by 0.2 Å across the cell."}], "run_times": ["r²SCAN+rVV10 single point in our DFT code (48 atoms): 17 s on 4 vCPUs (AMD EPYC).", "r²SCAN+rVV10 rough relaxations of the search, up to eight in turn, in our DFT code, 20 runs (46 atoms): 72 to 2,331 s each on 4 vCPUs (AMD EPYC, Intel Xeon).", "relaxations with a learned potential, and not DFT (46 atoms): 16 s on one shared H100.", "relaxations with the learned potential PET-MAD, and not DFT (46 atoms): 86 s on 16 vCPUs (Intel Xeon).", "r²SCAN+rVV10 single point in our DFT code, 7 runs (98 to 100 atoms): 32 to 221 s each on 16 vCPUs (AMD EPYC, Intel Xeon).", "r²SCAN+rVV10 relaxation in our DFT code, 12 runs (98 atoms): 63 to 807 s each on 16 vCPUs (AMD EPYC, AMD EPYC 9755, Intel Xeon).", "HSE06 single point in our DFT code (100 atoms): 12 s on one H200.", "HSE06 relaxation in our DFT code, 19 runs (98 atoms): 188 to 1,859 s each on 16 vCPUs (AMD EPYC, AMD EPYC 9755, Intel Xeon, Intel Xeon 6975P-C).", "HSE06 search for a lower electronic state in our DFT code, 6 runs (98 atoms): 27 to 48 s each on one H100.", "r²SCAN+rVV10 search for a lower electronic state in our DFT code, 6 runs (98 atoms): 89 to 296 s each on 16 vCPUs (AMD EPYC, Intel Xeon).", "screened hybrid single point in our DFT code (100 atoms): 23 s on one H200.", "screened hybrid single point with a search for a lower electronic state in our DFT code, 5 runs (98 atoms): 33 to 71 s each on one H100.", "rev-vdW-DF2 single point in our DFT code (100 atoms): 49 s on 16 vCPUs (Intel Xeon).", "rev-vdW-DF2 relaxation with a search for a lower electronic state in our DFT code, 5 runs (98 atoms): 134 to 429 s each on 16 vCPUs (Intel Xeon).", "r²SCAN+rVV10 spin–orbit single point in our DFT code (100 atoms): 9 s on one H200.", "r²SCAN+rVV10 spin–orbit single point with a search for a lower electronic state in our DFT code, 5 runs (98 atoms): 12 to 26 s each on one H100."]}